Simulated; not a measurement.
{"formula": "Ca5Bi3O12", "space_group": "P-62m", "property": "surface energy and work function", "of": {"face": "(0 0 0 1)", "terminations": ["Ca5O6, with Bi3O6 at 1.70 Å beneath it as cut", "Bi3O6, with Ca5O6 at 1.70 Å beneath it as cut"]}, "method": {"name": "r²SCAN on a slab", "program": "dft", "known_error": "In our r²SCAN tests, work functions were 0.2 eV too low on average and up to 0.7 (37 faces of 16 crystals), and five elements' mean surface energies within 21% of measurement; compounds' are untested."}, "notes": ["The surface stress is rough: in our test on one face of a metal, it went from 0.8 to 1.9 N/m with the mesh and the thickness.", "The cut breaks 14.8 Ca–O (2.46 to 2.51 Å) and 7.4 Bi–O (2.16 to 2.21 Å) bonds per nm², for the two new faces together.", "The slab's two sides differ, so its energy and stress are their means, and any pair of numbers is in the order of the terminations.", "The slab is bare and stoichiometric. A learned potential (PET-OMat) chose its cut and starting positions, from which r²SCAN relaxed it, with its middle held. A reconstruction may have been missed, and no other thickness was tried.", "The values leave out spin–orbit coupling."], "caution": "The crystal's structure or ground state is in some doubt; see the notes after the results.", "values": {"mean_surface_energy_J_per_m2": 1.1, "work_function_eV": [2.68, 5.4], "mean_tensile_surface_stress_averaged_over_directions_N_per_m": 1.2, "outer_atoms_move_out_from_slab_middle_A": [{"Ca": -0.24, "O": {"least": -0.24, "greatest": -0.03}}, {"Bi": -0.06, "O": -0.16}]}, "structure": {"cell": {"a": 9.691, "c": 3.401}, "sites": [["Ca", "2c", "1/3", "2/3", 0], ["Ca", "3f", 0.2857, 0, 0], ["Bi", "3g", 0.6618, 0, 0.5], ["O", "3f", 0.5239, 0, 0], ["O", "3f", 0.807, 0, 0], ["O", "6k", 0.1989, 0.4489, 0.5]], "relaxed_in": "r²SCAN", "starting_structure": "a guess, made by putting other elements into another crystal's structure, and relaxing or resizing it with learned potentials", "slab": {"atoms": 80, "thickness_A": 13.6, "surface_cell": {"a": 9.69, "b": 9.69, "gamma": 120.0}}}, "ground_state": {"method": "r²SCAN", "program": "dft", "energy_above_hull_meV_per_atom": 7, "magnetic_order": "none"}, "notes_on_the_results": {"notes": ["Another cut of this face gives 0.99 J/m², as the mean of its two sides.", "The remaining notes are on the crystal's structure and ground state.", "By the formula's charges, its Bi has a partly filled s shell, so in the real crystal those ions may split into two valences and open a gap. In our tests BaBiO₃, SrBiO₃ and BiO₂ were metals with one Bi site, but had gaps in lower forms with two."]}, "run_times": {"this_property": ["The learned potential PET-OMat, first guess at the structure, which DFT may not use (20 atoms): 13 s on 4 vCPUs (AMD EPYC).", "The learned potential PET-OMat, screening and relaxations of candidate slabs, 4 runs: from 59 s (at most 112 atoms, 1 face) to 5.1 min (at most 112 atoms, 8 faces) on 16 vCPUs (AMD EPYC), summing to 11 min.", "r²SCAN relaxation in a fixed cell, 4 runs (cell with vacuum): from 51 s (80 atoms, 16 k-points, 5 steps) to 1.9 min (60 atoms, 33 k-points, 8 steps) on 16 vCPUs (AMD EPYC), summing to 5.3 min.", "r²SCAN single point, 7 runs: from 21 s (20 atoms, 720 k-points) to 2.1 min (80 atoms, 36 k-points, cell with vacuum) on 16 vCPUs (AMD EPYC), summing to 8.6 min.", "Together these used 6.8 vCPU-hours.", "These runs were for 4 cuts of its faces together."]}}